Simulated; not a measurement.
{"formula": "Ca3Co3N5", "space_group": "P-1", "property": "relaxed structure and formation energy", "method": {"name": "r²SCAN", "program": "dft", "known_error": "On magnetic metals in our tests, it missed measured formation enthalpies by 0.08 eV per atom and volumes by 2% on average. Its competing phases and elements may have used any of our builds. Put on one zero, their energies agreed within 0.13 meV per atom in nine of ten, but about one magnetic run in fifty ended in another state."}, "notes": ["A learned potential took the relaxation's first steps, and DFT finished it. No distortion of lower symmetry was looked for, except any that an order of spins or orbitals brings, so the crystal may be unstable against one.", "The hull is built from a list of measured and predicted phases of these elements, in the same method. Most of those were relaxed by a learned potential and then loosely by DFT, which in a few left the potential's cell as it was.", "In our tests the cohesive energies of 22 transition metals missed by 0.4 eV per atom on average, and a compound carries its elements' errors in proportion.", "A label such as Ca1 counts that element's sites, in the structure's order.", "The formation energy is relative to fcc Ca, ferromagnetic fcc Co (lower in r²SCAN than its usual form) and N₂ molecules.", "Our list of phases has no other structure of this formula, so none was compared.", "The relaxed crystal is itself among the listed phases, one from the Materials Project.", "r²SCAN can give a metal moments that are too large, or that the real one lacks, and can choose the wrong order."], "caution": "Some of these results are doubtful; see the notes after them.", "values": {"formation_energy_eV_per_atom": -0.528, "energy_above_hull_meV_per_atom": 56, "cohesive_energy_eV_per_atom": 4.56, "band_gap_eV": 0.0, "states_at_fermi_level_per_eV_per_atom": 0.2, "unenhanced_sommerfeld_coefficient_mJ_per_K2_per_mol_of_atoms": 0.47, "density_g_per_cm3": 4.33, "volume_Å3_per_atom": 12.8, "magnetic_order": "antiferromagnetic", "kind_of_order_is_decided_in_this_method": true, "net_moment_μB_per_formula_unit": 0.0, "dimensions_of_bonding": 3, "is_polar": false, "nearest_neighbours_Å": {"Co–N": 1.81, "Ca–N": 2.33}, "neighbours": {"Ca1": "6 N (5 at 2.42 to 2.61 and 1 at 3.10 Å) and 4 Co at 2.81 to 3.03 Å [2 more N at 3.32 Å]", "Ca2": "6 N (5 at 2.34 to 2.64 and 1 at 3.03 Å) and 2 Co at 2.96 and 3.01 Å [1 more N at 3.26 Å]", "Ca3": "5 N (4 at 2.33 to 2.50 and 1 at 2.82 Å) [1 more N at 3.14 Å]", "Co1": "4 N (2 at 1.88, 1 at 1.90 and 1 at 1.96 Å) and 2 Co at 2.43 and 2.47 Å [CoN₄ tetrahedron, angles 101 to 120°]", "Co2": "4 N at 1.85 to 1.96 Å and 1 Co at 2.47 Å [CoN₄ tetrahedron, angles 97 to 119°]", "Co3": "4 N (1 at 1.81, 1 at 1.84 and 2 at 1.91 Å) and 1 Co at 2.37 Å [CoN₄ tetrahedron, angles 103 to 113°]", "N1": "3 Co (1 at 1.89, 1 at 1.90 and 1 at 1.96 Å) and 3 Ca (1 at 2.46, 1 at 2.48 and 1 at 2.64 Å)", "N2": "2 Co at 1.91 Å (77° apart) and 4 Ca at 2.34 to 2.57 Å", "N3": "2 Co at 1.81 and 1.85 Å (131° apart) and 3 Ca (1 at 2.44, 1 at 2.45 and 1 at 3.03 Å)", "N4": "2 Co at 1.88 and 1.96 Å (80° apart) and 3 Ca (1 at 2.33, 1 at 2.40 and 1 at 2.50 Å)", "N5": "3 Co (1 at 1.84, 1 at 1.88 and 1 at 1.93 Å) and 4 Ca at 2.51 to 3.10 Å"}, "shortest_distances_of_other_pairs_Å": {"Ca–Ca": 3.15}, "lowest_mixture_of_other_formulas": [{"formula": "CaCoN", "space_group": "P4_2/mmc", "share_of_atoms": 0.818, "formation_energy_eV_per_atom": -0.709, "structure_is_by_analogy": true}, {"formula": "N2", "space_group": "Pa-3", "share_of_atoms": 0.182, "formation_energy_eV_per_atom": -0.016, "structure_is_from": "the Materials Project"}], "energy_above_that_mixture_meV_per_atom": 56}, "structure": {"cell": {"a": 5.589, "b": 6.744, "c": 8.273, "alpha": 107.87, "beta": 105.34, "gamma": 94.85}, "sites": [["Ca", "2i", 0.1606, 0.3698, 0.3735], ["Ca", "2i", 0.1547, 0.1689, 0.6992], ["Ca", "2i", 0.3147, 0.9106, 0.1082], ["Co", "2i", 0.1942, 0.4457, 0.0645], ["Co", "2i", 0.3901, 0.6236, 0.7909], ["Co", "2i", 0.4108, 0.8219, 0.4709], ["N", "2i", 0.1232, 0.5589, 0.8766], ["N", "2i", 0.25, 0.0341, 0.4012], ["N", "2i", 0.2588, 0.7205, 0.6052], ["N", "2i", 0.3267, 0.1955, 0.005], ["N", "2i", 0.4427, 0.6127, 0.2783]], "relaxed_in": "r²SCAN", "before_relaxation": {"source": "a calculated one from the Materials Project", "space_group": "P-1", "cell": {"a": 5.535, "b": 6.753, "c": 8.262, "alpha": 108.91, "beta": 104.26, "gamma": 95.34}, "sites": [["Ca", "2i", 0.1582, 0.367, 0.3699], ["Ca", "2i", 0.1589, 0.1672, 0.7014], ["Ca", "2i", 0.3173, 0.9109, 0.1111], ["Co", "2i", 0.1865, 0.4478, 0.0622], ["Co", "2i", 0.3964, 0.6173, 0.7872], ["Co", "2i", 0.4136, 0.8207, 0.4741], ["N", "2i", 0.1285, 0.5514, 0.8765], ["N", "2i", 0.2485, 0.0333, 0.4044], ["N", "2i", 0.2747, 0.7309, 0.6185], ["N", "2i", 0.3201, 0.1994, 0.0162], ["N", "2i", 0.4341, 0.6124, 0.2766]]}}, "notes_on_the_results": {"notes": ["The states at the Fermi level are averaged over about 0.1 eV. Its bands overlap so little that this average may be what gives it most of them, so they and the Sommerfeld coefficient are only rough.", "Through its 6 N, Ca1 shares edges with 4 Ca and 5 Co, and corners with 7 Ca (Ca–N–Ca 93 to 155°) and 5 Co. Through its 6 N, Ca2 shares edges with 4 Ca and 4 Co, and corners with 7 Ca (Ca–N–Ca 94 to 176°) and 6 Co. Through its 5 N, Ca3 shares edges with 2 Ca and 3 Co, and corners with 8 Ca (Ca–N–Ca 93 to 176°) and 6 Co. Through its 4 N, Co1 shares edges with 3 Ca and 2 Co, and corners with 7 Ca and 3 Co (Co–N–Co 118 to 163°). Through its 4 N, Co2 shares edges with 4 Ca and 1 Co, and corners with 5 Ca and 4 Co (Co–N–Co 118 to 163°). Through its 4 N, Co3 shares edges with 5 Ca and 1 Co, and corners with 5 Ca and 3 Co (Co–N–Co 129 to 144°).", "Any gap is under 0.05 eV, as the valence and conduction bands touch or nearly do. They are at most 0.01 eV apart.", "Without a U, r²SCAN may turn an insulating nitride with moments into a metal: in our tests HSE06 opened a gap of over 0.3 eV in 12 of 40 such metals."]}, "run_times": {"relaxation_and_ground_state": ["The learned potential PET-OMat, first guess at the structure, which DFT may not use (22 atoms): 11 s on 4 vCPUs (AMD EPYC).", "r²SCAN single point (22 atoms, 45 k-points, spin-polarised): 3.6 min on 16 vCPUs (AMD EPYC).", "r²SCAN relaxation, 7 runs (spin-polarised): from 85 s (44 atoms, 80 k-points, 6 steps) to 2.9 min (44 atoms, 96 k-points, 9 steps) on 16 vCPUs (AMD EPYC), summing to 14 min.", "r²SCAN single point, 58 runs: from 21 s (22 atoms, 200 k-points, light settings) to 2.8 min (44 atoms, 192 k-points, spin-polarised) on 16 vCPUs, summing to 61 min.", "r²SCAN single point with band energies, 3 runs (44 atoms, 192 k-points, spin-polarised): from 3.2 min (bands at 30 k-points) to 5.3 min (bands at 245 k-points) on 16 vCPUs (AMD EPYC), summing to 12 min.", "Together these used 24 vCPU-hours."]}}